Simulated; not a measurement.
{"formula": "Zn2SnS4", "space_group": "I-42m", "property": "Pockels effect", "method": {"name": "r²SCAN perturbation theory for χ⁽²⁾, the Raman tensors, the Born charges and the vibrations at Γ, in a clamped cell at 0 K and at low optical frequency", "program": "The DFT code, with our own scripts for combining those by Veithen, Gonze and Ghosez's formula", "known_error": "In our tests on ten bulk crystals with gaps over 1.5 eV in r²SCAN, a main entry was typically 16% from the measured one and 0.6 to 1.3 times it, but three or four times off against films of AlN and GaN, and other entries were rougher."}, "notes": ["r is in Voigt's notation, with x, y and z along a, b and c. Symmetry gives the entries that aren't listed, and all change sign in the inverted crystal.", "Each largest value is over all polarisations of the light and directions of the field. The field's sense, which isn't given, is the one that makes r positive, and its parts' signs follow that.", "A field E changes the refractive index n by −n³rE/2.", "The values leave out spin–orbit coupling.", "The remaining notes are on the crystal's structure and ground state.", "The gap in r²SCAN is typically 20 to 30% too narrow, by our tests."], "structure": {"cell": {"a": 5.428, "c": 10.711}, "sites": [["Zn", "4d", 0, 0.5, 0.25], ["Sn", "2a", 0, 0, 0], ["S", "8i", 0.2385, 0.2385, 0.3752]], "relaxed_in": "r²SCAN", "starting_structure": "a calculated one, made by putting other elements into a structure from the Materials Project or the Crystallography Open Database and relaxing it with the learned potential PET-OMat"}, "values": {"largest_r_pm_per_V": 4.0, "largest_n3r_pm_per_V": 53.7, "largest_n3r_over_the_permittivity_along_the_field_pm_per_V": 6.21, "of_the_largest_r": {"light_polarised": "at θ = 58° from z and φ = 45° from x", "field": "at θ = 48° from z and φ = 45° from x", "electrons_part_pm_per_V": 3.3, "ions_part_pm_per_V": 0.7, "clamped_permittivity_along_the_field": 8.83, "vibrations_that_give_most": [{"frequency_cm-1": 152, "part_pm_per_V": 0.48, "kinetic_energy": "50% on Sn and 40% on S"}, {"frequency_cm-1": 342, "part_pm_per_V": -0.44, "kinetic_energy": "84% on S and 15% on Sn"}, {"frequency_cm-1": 278, "part_pm_per_V": 0.32, "kinetic_energy": "73% on S and 23% on Zn"}]}, "of_the_largest_n3r_over_the_permittivity": {"light_polarised": "at θ = 52° from z and φ = 45° from x", "field": "at θ = 62° from z and φ = 45° from x", "refractive_index": 2.381, "r_pm_per_V": 3.93, "electrons_part_pm_per_V": 3.27, "ions_part_pm_per_V": 0.66, "clamped_permittivity_along_the_field": 8.55, "vibrations_that_give_most": [{"frequency_cm-1": 278, "part_pm_per_V": 0.41, "kinetic_energy": "73% on S and 23% on Zn"}, {"frequency_cm-1": 152, "part_pm_per_V": 0.29, "kinetic_energy": "50% on Sn and 40% on S"}]}, "r_pm_per_V": {"r63": 3.69, "r41": 3.33}, "electrons_parts_pm_per_V": {"r63": 2.96, "r41": 2.81}, "ions_parts_pm_per_V": {"r63": 0.73, "r41": 0.52}, "refractive_indices_for_light_polarised": {"across c": 2.358, "along c": 2.42}}, "ground_state": {"method": "r²SCAN", "program": "dft", "energy_above_hull_meV_per_atom": 42, "magnetic_order": "none"}, "notes_on_the_results": {"notes": ["The electrons' response keeps r²SCAN's own gap, which is about 2.2 eV on its k-mesh, though a mesh can miss the band edges. The cell is clamped, as above its acoustic resonances, so the part that a piezoelectric strain adds is left out.", "The product n³r is largest for about the same light and field as r."]}, "run_times": {"this_property": ["r²SCAN DFPT Raman tensors and χ⁽²⁾ with their ground state (7 atoms, 5×5×5 k-mesh, 6×6×6 k-mesh for the density and further k-points of its own for the field's response): 1.7 min on 16 vCPUs (Intel Xeon).", "r²SCAN DFPT Γ-point phonons, permittivity and Born charges with their ground state (7 atoms, 5×5×5 k-mesh, further k-points of its own for the field's response): 26 s on 4 vCPUs (AMD EPYC 9R45).", "Together these used 29 vCPU-minutes."]}}